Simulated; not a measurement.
{"material": "amorphous Si₄₃Al₃₄Zr₂₃ oxynitride with 11% N", "family": "silicate glasses and oxynitrides", "design": {"base": "Si", "second": "Al", "second_percent": 34, "third": "Zr", "third_percent": 23, "fourth": null, "fourth_percent": 0, "nitrogen": 11}, "nominal_atomic_percent": {"Al": 12.43, "N": 6.98, "O": 56.45, "Si": 15.72, "Zr": 8.41}, "method": "One cell of this glass, which learned potentials quenched from the melt and DFT then relaxed. One cell's values scatter about the glass's. Springs kept the hot anions from pairing. So fast a quench leaves more disorder than a real glass has, and the composition may really crystallise or unmix. VASP then calculated the cells in r²SCAN+rVV10 at one k-point, without spin. A cell counts as relaxed if no force is over 0.15 eV/Å. A learned potential proposes how the ions follow a strain or a field, and directions in which it slides are pinned. That can leave one cell's modulus a fifth too high. The moduli are Voigt's averages, an upper bound. Neighbours are counted within 1.32 times the cation's usual distance to its three nearest anions, and their means are over the cations. The mean bond length averages each kind of bond's median. The formation energy is from the elements' crystals and molecules, whose runs had their own cutoff and k-meshes, with no correction. The electrons' responses are plain r²SCAN's. The spectrum is of independent electrons on a finer mesh, with the empty bands raised by HSE06's shift. Tauc's line is fitted where α is 30,000 to 200,000 per cm, and no gap is given where it ends well below the cells' lowest transitions. The index is at 633 nm, from ε∞ in a finite field, with that spectrum's dispersion.", "check_against_measurements": {"summary": "Against measurements on dense films and bulk glasses of oxides and oxynitrides, this method's mean error, and its root-mean-square error in a change, were: density 1% low and 5% (45 cases); Young's modulus 18% low and 21% (29 cases); index 1% high and 3% (34 cases); dielectric constant κ 3% low and 37% (76 cases); Tauc gap 13% low and 23% (31 cases, and 1 with no value). Over amorphous materials of all sorts, they were 1% high and 2% for 50 bond lengths, and 1% high and 13% for 53 coordination numbers. No formation energy or thermal conductivity was compared.", "properties": {"density": {"bar": "met", "least_change_taken_as_resolved": "12%"}, "Young's modulus": {"bar": "missed, with an error in a change of 21% (23% among films), against a bar of 11% and 64% for predicting no change", "least_change_taken_as_resolved": "26%"}, "refractive index": {"bar": "missed, with an error in a change of 4.1% among films, against a bar of 3.5% and 19% for predicting no change", "least_change_taken_as_resolved": "7%"}, "dielectric constant κ": {"bar": "missed, with an error in a change of 37% (45% among films), against a bar of 15% and 90% for predicting no change", "least_change_taken_as_resolved": "45%"}, "Tauc gap": {"bar": "missed, with an error in a change of 23%, against a bar of 9% and 39% for predicting no change", "least_change_taken_as_resolved": "26%"}, "mean bond length": {"bar": "missed, with an error in a change of 2.7% among films, against a bar of 2% and 22% for predicting no change", "least_change_taken_as_resolved": "4%"}, "mean coordination number": {"bar": "missed, with an error in a change of 13% (15% among films), against a bar of 10% and 69% for predicting no change", "least_change_taken_as_resolved": "17%"}}}, "atoms_in_the_cell": {"Al": 13, "N": 7, "O": 59, "Si": 16, "Zr": 9}, "density_g_per_cm3": 3.514, "youngs_modulus_gpa": 122.906, "mean_coordination": 4.632, "mean_bond_length_angstrom": 1.853, "formation_energy_ev_per_atom": -2.951, "static_dielectric_constant": 8.93, "refractive_index": 1.809, "tauc_gap_ev": 3.871, "bulk_modulus_gpa": 86.555, "shear_modulus_gpa": 48.644, "electronic_dielectric_constant": 3.192, "hse06_gap_between_levels_at_gamma_ev": 4.044, "failures": [], "structure_from_the_learned_potential": {"cubic_cell_side_angstrom": 10.829, "positions_angstrom": {"Al": [[2.539, 8.017, 6.482], [4.392, 8.394, 9.077], [3.413, 5.985, 10.542], [5.727, 0.378, 6.303], [0.226, 6.064, 0.321], [4.095, 2.945, 1.267], [1.595, 9.893, 8.081], [10.455, 8.64, 6.551], [2.333, 8.136, 1.457], [1.008, 7.142, 4.125], [6.904, 3.005, 2.06], [2.916, 10.393, 5.312], [10.144, 8.521, 2.033]], "N": [[0.013, 0.31, 10.256], [7.716, 0.318, 9.991], [9.382, 8.391, 3.723], [7.4, 5.708, 9.478], [0.874, 3.762, 4.256], [0.621, 5.208, 1.948], [8.078, 5.841, 3.961]], "O": [[9.464, 1.357, 8.067], [0.947, 0.739, 1.997], [7.071, 7.099, 0.972], [3.153, 3.121, 5.393], [5.302, 2.905, 2.666], [1.5, 4.428, 7.123], [9.085, 7.352, 6.309], [3.165, 6.009, 8.831], [7.866, 3.207, 3.503], [2.261, 0.772, 4.218], [2.902, 8.662, 8.162], [8.909, 2.198, 5.612], [0.251, 5.431, 9.468], [4.242, 4.413, 0.075], [6.874, 0.42, 7.557], [10.171, 2.666, 2.424], [0.564, 2.135, 6.175], [10.451, 6.111, 4.305], [5.553, 2.042, 0.108], [7.909, 8.858, 8.657], [0.029, 9.003, 8.275], [9.559, 9.972, 5.86], [1.012, 8.211, 2.675], [5.14, 4.598, 7.924], [2.375, 6.003, 3.862], [4.428, 7.557, 10.642], [9.235, 5.546, 0.939], [5.327, 7.231, 8.125], [6.983, 4.335, 0.858], [10.387, 7.829, 0.359], [7.56, 1.416, 1.58], [1.595, 9.826, 6.347], [9.912, 3.855, 7.565], [0.933, 7.549, 5.87], [3.307, 8.655, 4.987], [5.39, 5.363, 4.107], [2.643, 9.785, 0.941], [5.431, 9.756, 9.161], [9.245, 2.432, 10.581], [9.322, 9.874, 1.231], [3.603, 1.299, 2.026], [5.883, 8.219, 3.498], [2.008, 0.634, 8.492], [6.226, 1.708, 5.145], [4.863, 10.669, 3.753], [3.613, 6.514, 6.324], [5.935, 10.193, 0.993], [5.925, 9.5, 5.851], [4.037, 0.655, 6.091], [2.363, 1.576, 0.014], [6.557, 6.516, 6.095], [3.811, 7.581, 2.284], [7.491, 10.298, 3.972], [7.318, 2.769, 8.812], [7.059, 4.06, 5.798], [9.814, 0.311, 3.549], [2.93, 3.72, 2.413], [0.89, 2.902, 9.205], [1.987, 6.786, 0.36]], "Si": [[6.028, 9.67, 4.259], [0.457, 4.255, 8.419], [4.295, 5.947, 7.706], [7.74, 5.742, 0.336], [6.564, 0.754, 0.458], [1.77, 4.624, 3.012], [9.082, 6.982, 4.644], [6.791, 5.41, 4.924], [1.641, 3.48, 5.796], [1.239, 1.394, 9.658], [9.029, 9.956, 4.338], [6.908, 10.214, 8.754], [2.4, 0.518, 1.281], [7.486, 2.725, 5.015], [8.485, 1.791, 9.321], [9.894, 2.377, 6.885]], "Zr": [[6.053, 3.998, 9.616], [9.739, 4.633, 2.924], [5.58, 8.298, 1.393], [4.169, 1.828, 4.088], [4.248, 6.942, 4.201], [7.401, 6.976, 7.829], [0.466, 1.634, 3.867], [9.724, 9.493, 10.021], [9.762, 1.084, 1.208]]}}, "structure_relaxed_by_dft": {"cubic_cell_side_angstrom": 10.796, "positions_angstrom": {"Al": [[2.54, 8.057, 6.435], [4.376, 8.383, 9.06], [3.407, 5.954, 10.531], [5.709, 0.446, 6.303], [0.237, 6.037, 0.333], [4.073, 2.883, 1.252], [1.648, 9.933, 7.973], [10.346, 8.589, 6.538], [2.335, 8.096, 1.467], [1.067, 7.149, 4.135], [6.9, 3.0, 2.042], [3.112, 10.362, 5.14], [10.112, 8.509, 2.027]], "N": [[0.035, 0.32, 10.244], [7.697, 0.309, 9.959], [9.263, 8.396, 3.668], [7.359, 5.69, 9.443], [0.835, 3.749, 4.268], [0.662, 5.106, 1.898], [8.059, 5.796, 3.928]], "O": [[9.451, 1.338, 8.06], [0.955, 0.695, 2.032], [7.064, 7.066, 0.986], [3.152, 3.229, 5.415], [5.303, 2.892, 2.627], [1.458, 4.463, 7.112], [9.028, 7.31, 6.25], [3.146, 5.951, 8.826], [7.864, 3.2, 3.486], [2.283, 0.856, 4.22], [2.895, 8.639, 8.147], [8.903, 2.161, 5.596], [0.208, 5.461, 9.436], [4.199, 4.371, 0.113], [6.902, 0.424, 7.515], [10.165, 2.641, 2.435], [0.58, 2.136, 6.193], [10.44, 6.16, 4.199], [5.525, 2.014, 0.08], [7.898, 8.813, 8.599], [0.06, 9.06, 8.194], [9.511, 9.946, 5.823], [1.009, 8.196, 2.678], [5.137, 4.585, 7.87], [2.367, 5.943, 3.846], [4.436, 7.512, 10.608], [9.223, 5.531, 0.943], [5.287, 7.211, 8.092], [6.971, 4.308, 0.831], [10.377, 7.805, 0.365], [7.534, 1.407, 1.569], [1.798, 9.844, 6.257], [9.852, 3.844, 7.559], [0.91, 7.585, 5.857], [3.28, 8.545, 4.867], [5.381, 5.232, 4.074], [2.65, 9.736, 0.929], [5.432, 9.734, 9.137], [9.207, 2.44, 10.564], [9.284, 9.842, 1.201], [3.648, 1.239, 2.029], [5.85, 8.167, 3.528], [2.033, 0.687, 8.479], [6.208, 1.734, 5.102], [4.669, 10.557, 3.865], [3.568, 6.495, 6.305], [5.912, 10.155, 1.021], [5.828, 9.487, 5.904], [4.036, 0.766, 6.086], [2.358, 1.599, 0.059], [6.464, 6.517, 6.014], [3.81, 7.5, 2.274], [7.37, 10.292, 4.008], [7.297, 2.765, 8.767], [7.103, 4.053, 5.811], [9.717, 0.322, 3.514], [2.938, 3.582, 2.528], [0.888, 2.93, 9.206], [1.984, 6.759, 0.372]], "Si": [[5.927, 9.611, 4.303], [0.43, 4.27, 8.41], [4.253, 5.92, 7.68], [7.725, 5.717, 0.326], [6.537, 0.734, 0.453], [1.765, 4.561, 3.019], [9.043, 6.97, 4.57], [6.776, 5.37, 4.899], [1.614, 3.506, 5.799], [1.246, 1.42, 9.65], [8.93, 9.942, 4.31], [6.909, 10.175, 8.709], [2.409, 0.501, 1.303], [7.494, 2.719, 4.998], [8.46, 1.788, 9.302], [9.872, 2.363, 6.883]], "Zr": [[6.004, 3.956, 9.581], [9.721, 4.611, 2.894], [5.566, 8.253, 1.407], [4.121, 1.965, 4.097], [4.248, 6.829, 4.201], [7.332, 6.932, 7.776], [0.451, 1.602, 3.891], [9.734, 9.462, 9.973], [9.735, 1.073, 1.216]]}}, "run_times": ["melt and quench on the learned potential PET-MAD-S 1.6 (with VASP's single points, to correct its pressure), 6 runs (98 to 104 atoms): 8,809 to 10,772 s each on 4 vCPUs (AMD EPYC).", "r²SCAN+rVV10 relaxation in VASP, 6 runs (98 to 104 atoms): 280 to 660 s each on 16 vCPUs (AMD EPYC, Intel Xeon).", "r²SCAN response to a field in VASP, 4 runs (99 to 104 atoms): 673 to 2,605 s each on 16 vCPUs (AMD EPYC, Intel Xeon).", "r²SCAN+rVV10 force constants in VASP, 4 runs (99 to 104 atoms): 432 to 599 s each on 16 vCPUs (AMD EPYC).", "r²SCAN+rVV10 elastic constants in VASP, 6 runs (98 to 104 atoms): 692 to 1,180 s each on 16 vCPUs (AMD EPYC).", "HSE06 levels in VASP, 4 runs (99 to 104 atoms): 117 to 202 s each on 16 vCPUs (AMD EPYC, Intel Xeon).", "r²SCAN optical spectrum in VASP, 4 runs (99 to 104 atoms): 484 to 988 s each on 16 vCPUs (AMD EPYC, Intel Xeon)."]}